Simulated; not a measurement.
{"formula": "MnRe2O8", "space_group": "C2/m", "property": "shifts of the vibrations at Γ with pressure", "method": {"name": "harmonic modes at Γ, from force constants by displacements in r²SCAN+U+rVV10, in cells with 2% less and more volume, with the shape and atoms relaxed, in the same magnetic order", "program": "The DFT code, with our own scripts for the modes and their slopes", "known_error": "We haven't tested a magnet's slopes against measurement, but in 14 insulators without moments, half of 62 measured slopes, all under 10 cm⁻¹ per GPa, were met within 0.4."}, "notes": ["A Grüneisen parameter is −d ln ν/d ln V, and a slope is that times the frequency over the bulk modulus, both at zero pressure and 0 K.", "In our tests, two codes' Grüneisen parameters differed by up to 0.15 for lines above 170 cm⁻¹, and mostly by up to 0.4 for those from 90 to 150, and none under 90 was compared. For a line near 90 cm⁻¹ that pressure softens fast, they were −5.9 and −4.4.", "Polar modes are taken at their transverse frequencies.", "The cell's angles change too, so the axes' changes needn't add up to the volume's.", "The values leave out spin–orbit coupling.", "The remaining notes are on the crystal's structure and ground state.", "In our tests on oxides, the gap in r²SCAN with a U missed measured ones by 0.5 eV on average, and was about as often too wide as too narrow.", "r²SCAN+U+rVV10 can choose the wrong magnetic order, or give one to a crystal that really has none."], "values": {"highest_mode_slope_cm-1_per_GPa": -0.7, "highest_mode_gruneisen_parameter": -0.01, "least_gruneisen_parameter_of_modes_from_50_cm-1": -0.41, "modes": [{"frequency_cm-1": 59, "symmetry": "Bg", "allowed_in": "Raman", "gruneisen_parameter": 6.2, "slope_cm-1_per_GPa": 22.8, "kinetic_energy_and_motion": "O 64%, Re 36%"}, {"frequency_cm-1": 72, "symmetry": "Ag", "allowed_in": "Raman", "gruneisen_parameter": 1.9, "slope_cm-1_per_GPa": 8.5, "kinetic_energy_and_motion": "Re 78%, O 22%; shifts ReO₄ groups"}, {"frequency_cm-1": 105, "symmetry": "Ag", "allowed_in": "Raman", "gruneisen_parameter": 0.7, "slope_cm-1_per_GPa": 4.6, "kinetic_energy_and_motion": "Re 75%, O 25%; shifts ReO₄ groups"}, {"frequency_cm-1": 122, "symmetry": "Au", "allowed_in": "infrared", "gruneisen_parameter": 1.9, "slope_cm-1_per_GPa": 14.3, "kinetic_energy_and_motion": "O 100%; turns ReO₄ groups"}, {"frequency_cm-1": 122, "symmetry": "Bg", "allowed_in": "Raman", "gruneisen_parameter": 4.3, "slope_cm-1_per_GPa": 32.9, "kinetic_energy_and_motion": "O 89%; turns ReO₄ groups"}, {"frequency_cm-1": 131, "symmetry": "Bg", "allowed_in": "Raman", "gruneisen_parameter": 1.4, "slope_cm-1_per_GPa": 11.6, "kinetic_energy_and_motion": "O 69%, Re 31%; turns ReO₄ groups"}, {"frequency_cm-1": 134, "symmetry": "Bu", "allowed_in": "infrared", "gruneisen_parameter": 0.9, "slope_cm-1_per_GPa": 7.4, "kinetic_energy_and_motion": "O 70%, Mn 26%; turns ReO₄ groups"}, {"frequency_cm-1": 149, "symmetry": "Au", "allowed_in": "infrared", "gruneisen_parameter": 1.1, "slope_cm-1_per_GPa": 10.1, "kinetic_energy_and_motion": "O 84%; turns ReO₄ groups"}, {"frequency_cm-1": 152, "symmetry": "Ag", "allowed_in": "Raman", "gruneisen_parameter": 1.8, "slope_cm-1_per_GPa": 16.6, "kinetic_energy_and_motion": "O 90%; turns ReO₄ groups"}, {"frequency_cm-1": 192, "symmetry": "Bu", "allowed_in": "infrared", "gruneisen_parameter": -0.41, "slope_cm-1_per_GPa": -4.9, "kinetic_energy_and_motion": "Mn 64%, O 25%"}, {"frequency_cm-1": 207, "symmetry": "Au", "allowed_in": "infrared", "gruneisen_parameter": 0.89, "slope_cm-1_per_GPa": 11.5, "kinetic_energy_and_motion": "Mn 73%, O 24%"}, {"frequency_cm-1": 210, "symmetry": "Bu", "allowed_in": "infrared", "gruneisen_parameter": 0.37, "slope_cm-1_per_GPa": 4.8, "kinetic_energy_and_motion": "Mn 81%"}, {"frequency_cm-1": 292, "symmetry": "Bu", "allowed_in": "infrared", "gruneisen_parameter": -0.1, "slope_cm-1_per_GPa": -1.8, "kinetic_energy_and_motion": "O 85%; bends ReO₄ groups"}, {"frequency_cm-1": 306, "symmetry": "Bu", "allowed_in": "infrared", "gruneisen_parameter": -0.26, "slope_cm-1_per_GPa": -4.9, "kinetic_energy_and_motion": "O 90%; bends ReO₄ groups"}, {"frequency_cm-1": 321, "symmetry": "Au", "allowed_in": "infrared", "gruneisen_parameter": -0.04, "slope_cm-1_per_GPa": -0.8, "kinetic_energy_and_motion": "O 80%, Re 18%; bends ReO₄ groups"}, {"frequency_cm-1": 322, "symmetry": "Ag", "allowed_in": "Raman", "gruneisen_parameter": -0.15, "slope_cm-1_per_GPa": -2.9, "kinetic_energy_and_motion": "O 96%; bends ReO₄ groups"}, {"frequency_cm-1": 327, "symmetry": "Bg", "allowed_in": "Raman", "gruneisen_parameter": -0.13, "slope_cm-1_per_GPa": -2.7, "kinetic_energy_and_motion": "O 97%; bends ReO₄ groups"}, {"frequency_cm-1": 350, "symmetry": "Bg", "allowed_in": "Raman", "gruneisen_parameter": 0.38, "slope_cm-1_per_GPa": 8.2, "kinetic_energy_and_motion": "O 93%; bends ReO₄ groups"}, {"frequency_cm-1": 350, "symmetry": "Au", "allowed_in": "infrared", "gruneisen_parameter": 0.44, "slope_cm-1_per_GPa": 9.6, "kinetic_energy_and_motion": "O 100%; bends ReO₄ groups"}, {"frequency_cm-1": 350, "symmetry": "Ag", "allowed_in": "Raman", "gruneisen_parameter": 0.5, "slope_cm-1_per_GPa": 10.8, "kinetic_energy_and_motion": "O 95%; bends ReO₄ groups"}, {"frequency_cm-1": 374, "symmetry": "Bu", "allowed_in": "infrared", "gruneisen_parameter": 0.36, "slope_cm-1_per_GPa": 8.3, "kinetic_energy_and_motion": "O 91%; bends ReO₄ groups"}, {"frequency_cm-1": 385, "symmetry": "Ag", "allowed_in": "Raman", "gruneisen_parameter": 0.46, "slope_cm-1_per_GPa": 10.9, "kinetic_energy_and_motion": "O 95%; bends ReO₄ groups"}, {"frequency_cm-1": 894, "symmetry": "Ag", "allowed_in": "Raman", "gruneisen_parameter": 0.0, "slope_cm-1_per_GPa": 0.0, "kinetic_energy_and_motion": "O 89%; stretches Re–O antisymmetrically"}, {"frequency_cm-1": 903, "symmetry": "Bg", "allowed_in": "Raman", "gruneisen_parameter": 0.05, "slope_cm-1_per_GPa": 2.6, "kinetic_energy_and_motion": "O 88%; stretches Re–O antisymmetrically"}, {"frequency_cm-1": 918, "symmetry": "Bu", "allowed_in": "infrared", "gruneisen_parameter": -0.02, "slope_cm-1_per_GPa": -0.9, "kinetic_energy_and_motion": "O 89%; stretches Re–O antisymmetrically"}, {"frequency_cm-1": 925, "symmetry": "Au", "allowed_in": "infrared", "gruneisen_parameter": 0.02, "slope_cm-1_per_GPa": 0.9, "kinetic_energy_and_motion": "O 89%; stretches Re–O antisymmetrically"}, {"frequency_cm-1": 948, "symmetry": "Bu", "allowed_in": "infrared", "gruneisen_parameter": -0.06, "slope_cm-1_per_GPa": -3.7, "kinetic_energy_and_motion": "O 90%; stretches Re–O antisymmetrically"}, {"frequency_cm-1": 953, "symmetry": "Ag", "allowed_in": "Raman", "gruneisen_parameter": -0.07, "slope_cm-1_per_GPa": -4.3, "kinetic_energy_and_motion": "O 89%; stretches Re–O antisymmetrically"}, {"frequency_cm-1": 1011, "symmetry": "Ag", "allowed_in": "Raman", "gruneisen_parameter": -0.03, "slope_cm-1_per_GPa": -2.0, "kinetic_energy_and_motion": "O 100%; stretches Re–O symmetrically"}, {"frequency_cm-1": 1015, "symmetry": "Bu", "allowed_in": "infrared", "gruneisen_parameter": -0.01, "slope_cm-1_per_GPa": -0.7, "kinetic_energy_and_motion": "O 99%; stretches Re–O symmetrically"}], "bulk_modulus_GPa": 16, "percent_change_of_axes_for_1_percent_of_volume": {"a": 0.16, "b": 0.0, "c": 0.84}}, "structure": {"cell": {"a": 9.954, "b": 5.946, "c": 5.4, "beta": 92.5}, "sites": [["Mn", "2a", 0, 0, 0], ["Re", "4i", 0.3304, 0, 0.3092], ["O", "4i", 0.1561, 0, 0.2853], ["O", "4i", 0.3743, 0, 0.6193], ["O", "8j", 0.1123, 0.2569, 0.8289]], "relaxed_in": "r²SCAN+U+rVV10 (U = 1.7 eV on Mn)", "starting_structure": "a calculated one from the Materials Project"}, "ground_state": {"method": "r²SCAN+U+rVV10", "program": "dft", "energy_above_hull_meV_per_atom": 0, "magnetic_order": "antiferromagnetic"}, "notes_on_the_results": {"notes": ["A separate calculation of its harmonic spectrum, by frozen waves, found no imaginary mode at its own wavevectors.", "The remaining notes are on the crystal's structure and ground state.", "The crystal's relaxation began in space group P-3 with 11 atoms in the primitive cell, and didn't keep that symmetry.", "An estimate puts this formula's other structure higher. It rests on a stored DFT result in the DFT code's r²SCAN+U+rVV10."]}, "run_times": {"this_property": ["r²SCAN+U+rVV10 relaxation in a fixed cell, 9 runs (22 atoms, 144 k-points, spin-polarised): from 25 s (1 step) to 72 s (6 steps) on 16 vCPUs (AMD EPYC), summing to 6.5 min.", "r²SCAN+U+rVV10 finite-difference Γ-point phonons with their ground state, 3 runs (22 atoms, 45 k-points, spin-polarised): 5.8 to 8.7 min each on 16 vCPUs (Intel Xeon), summing to 23 min.", "Together these used 7.8 vCPU-hours."]}}